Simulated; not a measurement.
{"formula": "In3SeCl7", "space_group": "P3m1", "property": "relaxed structure and formation energy", "method": {"name": "r²SCAN+rVV10", "program": "dft", "known_error": "On layered crystals in our tests, it missed measured formation enthalpies by 0.08 eV per atom and volumes by 1.9% on average. Its competing phases and elements may have used any of our builds. Put on one zero, their energies agreed within 0.13 meV per atom in nine of ten, but about one magnetic run in fifty ended in another state."}, "notes": ["A learned potential took the relaxation's first steps, and DFT finished it. No distortion of lower symmetry was looked for, except any that an order of spins or orbitals brings, so the crystal may be unstable against one.", "The hull is built from a list of measured and predicted phases of these elements, in the same method. Most of those were relaxed by a learned potential and then loosely by DFT, which in a few left the potential's cell as it was.", "A label such as Cl1 counts that element's sites, in the structure's order.", "The formation energy is relative to fcc In, trigonal Se and Cl₂ molecules.", "Our list of phases has no other structure of this formula, so none was compared.", "The gap of a halide in r²SCAN+rVV10 is typically 25 to 35% too narrow, by our tests."], "structure": {"cell": {"a": 7.476, "c": 6.008}, "sites": [["In", "3d", 0.1597, 0.8403, 0], ["Se", "1a", 0, 0, 0.265], ["Cl", "1b", "1/3", "2/3", 0.7534], ["Cl", "3d", 0.494, 0.506, 0.2192], ["Cl", "3d", 0.8373, 0.1627, 0.7496]], "relaxed_in": "r²SCAN+rVV10", "before_relaxation": {"source": "a calculated one from the Alexandria database", "space_group": "P3m1", "cell": {"a": 7.646, "c": 6.579}, "sites": [["In", "3d", 0.1591, 0.8409, 0], ["Se", "1a", 0, 0, 0.2453], ["Cl", "1b", "1/3", "2/3", 0.773], ["Cl", "3d", 0.4923, 0.5077, 0.1972], ["Cl", "3d", 0.8416, 0.1584, 0.7676]]}}, "values": {"formation_energy_eV_per_atom": -1.325, "energy_above_hull_meV_per_atom": 23, "cohesive_energy_eV_per_atom": 3.13, "band_gap_eV": 3.08, "gap_is_direct": false, "least_direct_gap_eV": 3.16, "density_g_per_cm3": 3.84, "volume_Å3_per_atom": 26.43, "magnetic_order": "none", "dimensions_of_bonding": 2, "is_polar": true, "nearest_neighbours_Å": {"In–Cl": 2.54, "In–Se": 2.61}, "neighbours": {"In": "5 Cl (2 at 2.54, 2 at 2.57 and 1 at 2.69 Å) and 1 Se at 2.61 Å [InCl₅Se octahedron, angles 84 to 93°]", "Se": "3 In at 2.61 Å", "Cl1": "3 In at 2.69 Å", "Cl2": "2 In at 2.54 Å (100° apart)", "Cl3": "2 In at 2.57 Å (88° apart)"}, "shortest_distances_of_other_pairs_Å": {"In–In": 3.58}, "lowest_mixture_of_other_formulas": [{"formula": "InCl3", "space_group": "C2/m", "share_of_atoms": 0.727, "formation_energy_eV_per_atom": -1.461, "structure_is_by_analogy": true}, {"formula": "InSeCl", "space_group": "P2_1/c", "share_of_atoms": 0.273, "formation_energy_eV_per_atom": -1.045, "structure_is_from": "Alexandria"}], "energy_above_that_mixture_meV_per_atom": 23}, "notes_on_the_results": {"notes": ["Through its 1 Se and 5 Cl, In shares edges with 4 In.", "The strongest bonds, judged by their lengths, form layers, and the shortest contact between those is Se–Cl at 3.59 Å.", "No moments survive from a start with parallel spins.", "The band gap is indirect, from K to Γ. The least direct gap lies at Γ."]}, "run_times": {"relaxation_and_ground_state": ["The learned potential PET-MAD, first guess at the structure, which DFT may not use (11 atoms): 11 s on 4 vCPUs (AMD EPYC).", "r²SCAN+rVV10 single point (11 atoms, 36 k-points, spin-polarised): 14 s on 4 vCPUs (AMD EPYC).", "r²SCAN+rVV10 relaxation (11 atoms, 36 k-points, 7 steps): 20 s on 4 vCPUs (AMD EPYC).", "r²SCAN+rVV10 relaxation (11 atoms, 150 k-points, 2 steps): 9 s on 16 vCPUs (AMD EPYC).", "r²SCAN+rVV10 single point with band energies (11 atoms, 36 k-points, bands at 55 k-points): 8 s on 16 vCPUs (AMD EPYC).", "r²SCAN+rVV10 single point with band energies (11 atoms, 36 k-points, bands at 13 k-points): 12 s on 4 vCPUs (AMD EPYC).", "Together these used 8.3 vCPU-minutes."]}}